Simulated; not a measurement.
{"formula": "C16H18CuO10", "space_group": "P-1", "property": "relaxed structure and formation energy", "method": {"name": "r²SCAN+rVV10", "program": "dft", "known_error": "On molecular and organic crystals with hydrogen in our tests, none with a Hubbard U, it put 14 formation energies 0.1 eV per atom below their measured enthalpies, and made volumes 5% too small, on average. Its competing phases and elements may have used any of our builds. Put on one zero, their energies agreed within 0.13 meV per atom in nine of ten, but about one magnetic run in fifty ended in another state."}, "notes": ["The hull is built from a list of measured and predicted phases of these elements, in the same method. Most of those were relaxed by a learned potential and then loosely by DFT, which in a few left the potential's cell as it was.", "In our tests the cohesive energies of 22 transition metals missed by 0.4 eV per atom on average, and a compound carries its elements' errors in proportion.", "The formation energy leaves out zero-point energy, which matters with so much hydrogen.", "The cohesive energy is relative to free atoms, and not to free molecules.", "An organic compound can lie far above the hull and still keep, since its bonds change only over high barriers.", "The groups are judged by their atoms' distances, and leave out bonds to metals.", "A label such as H1 counts that element's sites, in the structure's order.", "The formation energy is relative to fcc Cu, H₂ molecules, graphite and O₂ molecules.", "Our list of phases has no other structure of this formula, so none was compared.", "r²SCAN binds monovalent Cu in oxides too weakly against divalent Cu and the metal, by about 0.1 eV for each Cu atom in our test against measurement. So it makes Cu₂O unstable against CuO and Cu, though the real one is stable.", "Without a U, the gap in r²SCAN+rVV10 of a compound with moments on an open d shell can be several times too narrow.", "r²SCAN+rVV10 can choose the wrong magnetic order, or give one to a crystal that really has none."], "caution": "Some of these results are doubtful; see the notes after them.", "structure": {"cell": {"a": 6.994, "b": 7.291, "c": 9.723, "alpha": 69.09, "beta": 83.21, "gamma": 61.45}, "sites": [["Cu", "1a", 0, 0, 0], ["H", "2i", 0.1902, 0.4924, 0.4393], ["H", "2i", 0.2146, 0.189, 0.1284], ["H", "2i", 0.228, 0.1521, 0.6459], ["H", "2i", 0.2667, 0.8433, 0.3341], ["H", "2i", 0.2765, 0.7852, 0.7365], ["H", "2i", 0.27, 0.4061, 0.9297], ["H", "2i", 0.3051, 0.0935, 0.9098], ["H", "2i", 0.3405, 0.4067, 0.7691], ["H", "2i", 0.4094, 0.8468, 0.0258], ["C", "2i", 0.1576, 0.572, 0.1469], ["C", "2i", 0.2007, 0.3609, 0.2715], ["C", "2i", 0.2051, 0.3511, 0.4171], ["C", "2i", 0.224, 0.1772, 0.2416], ["C", "2i", 0.2285, 0.1603, 0.5322], ["C", "2i", 0.2504, 0.9859, 0.3558], ["C", "2i", 0.2516, 0.9778, 0.5019], ["C", "2i", 0.2785, 0.7777, 0.6245], ["O", "2i", 0.1088, 0.7425, 0.1814], ["O", "2i", 0.1601, 0.5824, 0.0157], ["O", "2i", 0.2914, 0.9544, 0.9472], ["O", "2i", 0.3033, 0.6089, 0.6079], ["O", "2i", 0.3527, 0.3063, 0.8719]], "relaxed_in": "r²SCAN+rVV10", "before_relaxation": {"source": "a measured one from the Crystallography Open Database", "space_group": "P-1", "cell": {"a": 7.308, "b": 7.344, "c": 9.973, "alpha": 68.69, "beta": 83.64, "gamma": 62.63}, "sites": [["Cu", "1a", 0, 0, 0], ["H", "2i", 0.1916, 0.4833, 0.4328], ["H", "2i", 0.2065, 0.1954, 0.1536], ["H", "2i", 0.2368, 0.1646, 0.6225], ["H", "2i", 0.2597, 0.8757, 0.3423], ["H", "2i", 0.2837, 0.7903, 0.7166], ["H", "2i", 0.301, 0.395, 0.929], ["H", "2i", 0.305, 0.074, 0.925], ["H", "2i", 0.346, 0.39, 0.791], ["H", "2i", 0.367, 0.862, 0.024], ["C", "2i", 0.1502, 0.5805, 0.1497], ["C", "2i", 0.1949, 0.3703, 0.2734], ["C", "2i", 0.2038, 0.3625, 0.415], ["C", "2i", 0.2141, 0.1881, 0.248], ["C", "2i", 0.2314, 0.1714, 0.528], ["C", "2i", 0.2441, 0.9977, 0.3602], ["C", "2i", 0.2508, 0.9904, 0.5022], ["C", "2i", 0.282, 0.7888, 0.6239], ["O", "2i", 0.0974, 0.7507, 0.1797], ["O", "2i", 0.1579, 0.5867, 0.0237], ["O", "2i", 0.2779, 0.9659, 0.9576], ["O", "2i", 0.3053, 0.622, 0.6124], ["O", "2i", 0.3589, 0.3122, 0.8799]]}}, "values": {"formation_energy_eV_per_atom": -0.515, "energy_above_hull_meV_per_atom": 171, "cohesive_energy_eV_per_atom": 4.92, "band_gap_eV": 2.05, "gap_is_direct": false, "least_direct_gap_eV": 2.33, "density_g_per_cm3": 1.77, "volume_Å3_per_atom": 9.02, "magnetic_order": "ferromagnetic", "kind_of_order_is_decided_in_this_method": false, "net_moment_μB_per_formula_unit": 1.0, "covalent_groups_of_non_metals_per_formula_unit": {"C8H5O3": 2, "H2O": 4}, "dimensions_of_bonding": 0, "is_polar": false, "nearest_neighbours_Å": {"H–O": 0.99, "H–C": 1.08, "C–O": 1.23, "C–C": 1.38, "Cu–O": 1.94}, "neighbours": {"Cu": "6 O (2 at 1.94, 2 at 1.95 and 2 at 2.65 Å) [CuO₄ square]", "H1, H2, H3, H4 and H5": "1 C at 1.08 to 1.11 Å", "H6, H7, H8 and H9": "1 O at 0.99 to 1.00 Å, facing 1 O at 1.62 to 1.68 Å (O–H···O 165 to 172°)", "C1": "2 O at 1.25 and 1.28 Å (122° apart) and 1 C at 1.50 Å", "C2 and C7": "3 C at 1.39 to 1.50 Å", "C3, C4, C5 and C6": "1 H at 1.08 to 1.09 Å and 2 C at 1.38 to 1.40 Å (C–C–C 119 to 120°)", "C8": "1 H at 1.11 Å, 1 O at 1.23 Å and 1 C at 1.46 Å (O–C–C 123°)", "O1": "1 C at 1.28 Å and 1 Cu at 1.95 Å (C–O–Cu 107°)", "O2": "1 C at 1.25 Å and 1 Cu at 2.65 Å (C–O–Cu 75°)", "O3": "2 H at 0.99 and 1.00 Å (106° apart) and 1 Cu at 1.94 Å", "O4": "1 C at 1.23 Å", "O5": "2 H at 0.99 and 1.00 Å (105° apart)"}, "shortest_distances_of_other_pairs_Å": {"Cu–C": 2.63}, "lowest_mixture_of_other_formulas": [{"formula": "H2O", "space_group": "R-3", "share_of_atoms": 0.6, "formation_energy_eV_per_atom": -1.067, "structure_is_from": "the Materials Project"}, {"formula": "C", "share_of_atoms": 0.344}, {"formula": "CO2", "space_group": "Pa-3", "share_of_atoms": 0.033, "formation_energy_eV_per_atom": -1.384, "structure_is_from": "the Materials Project"}, {"formula": "Cu", "share_of_atoms": 0.022}], "energy_above_that_mixture_meV_per_atom": 171}, "measured": ["Measured at 295 K: a = 7.308 Å, b = 7.344 Å, c = 9.973 Å, α = 68.69°, β = 83.64° and γ = 62.63° (Deng et al., Acta Crystallographica E, 2006; COD 2211022). The relaxed volume is 8.1% smaller. In the measured cell, the relaxed fractional coordinates put every atom but H within 0.16 Å of its measured place, and every H within 0.28 Å. A measured place of H is often rough, above all where it was found with X-rays, which hardly see H and put it too near the atom that it is bonded to.", "Measured: volume 9.82 Å³/atom (293 K, diffraction)."], "notes_on_the_results": {"notes": ["DFT reaches this structure both by itself and after a learned potential has taken the relaxation's first steps. No distortion of lower symmetry was looked for, except any that an order of spins or orbitals brings, so the crystal may be unstable against one.", "Another state ties with parallel spins, which are shown by convention.", "The lowest orders that were compared lie within 1 meV per magnetic atom of each other, so in this method the crystal would order only below about 10 K, if at all, unless other pairs of spins couple more strongly.", "Its volume ends 8% smaller than in the measured structure from which it began. The calculation leaves out thermal and zero-point expansion.", "The strongest bonds, judged by their lengths, form separate CuH₁₄C₁₆O₈ and H₂O groups, and the shortest contact between those is H–O at 1.62 Å. Between atoms other than H it is O–O at 2.61 Å.", "The magnetic order is undecided, since the lowest states are too close to rank with confidence.", "The band gap runs from the top of the valence bands at the zone-boundary point k = (0, 0.5, 0.5) in the majority spin to the bottom of the conduction bands at a point near k = (0.07, −0.04, 0.19) in the other. The least direct gap within one spin lies at Γ. Here k is in the reciprocal axes of the conventional cell."]}, "run_times": {"relaxation_and_ground_state": ["The learned potential PET-MAD, first guess at the structure, which DFT may not use (45 atoms): 31 s on 4 vCPUs (AMD EPYC).", "r²SCAN+rVV10 single point, 11 runs: from 9 s (45 atoms, 32 k-points, light settings) to 17 s (90 atoms, 16 k-points, spin-polarised, light settings) on 16 vCPUs (AMD EPYC), summing to 2.6 min.", "r²SCAN+rVV10 relaxation, 6 runs (spin-polarised): from 15 s (45 atoms, 32 k-points, 2 steps) to 53 s (90 atoms, 60 k-points, 2 steps) on 16 vCPUs (AMD EPYC), summing to 3.4 min.", "r²SCAN+rVV10 single point with band energies, 2 runs (45 atoms, 120 k-points, spin-polarised): 51 s (bands at 45 k-points) and 60 s (bands at 105 k-points) on 16 vCPUs (AMD EPYC).", "Together these used 2.1 vCPU-hours."]}}